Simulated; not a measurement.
{"material": "amorphous Al₁O₁.₀₉N₀.₂₇ on Si", "family": "amorphous insulators on silicon, germanium and other cubic channels", "design": {"channel": "Si", "host": "Al", "guest": null, "share": 0.1, "nitrogen": 0.2}, "what": "one periodic stack of amorphous Al₁O₁.₀₉N₀.₂₇ and Si(001), with two interfaces", "formula": "Al59N19O76Si88", "method": "A stack is periodic, with two abrupt interfaces on Si(001), and has no native oxide, interlayer, hydrogen or fixed charge. The insulator has just enough extra anions to take the electrons of the faces' cut bonds. The insulator was melted and quenched between the faces by the learned potential PET-MAD, with every mass set to 25 u, under restraints that keep the channel whole, its back bonds free of anions, the anions apart and the film unpolarised. Then r²SCAN relaxed it for up to about eight steps at one k-point, with the channel's inner planes held, and lined up the two sides by the potentials at their atoms. The insulator's edges are medians over 6 cells of the glass alone, which PET-MAD quenched and r²SCAN relaxed. They are from PBE0 with 1/ε∞ of exact exchange, in one snapshot of PET-MAD's zero-point and 300 K vibrations. The channel's edges are HSE06's at r²SCAN's lattice, with the valence edge raised as spin–orbit coupling raises r²SCAN's. The code is our DFT code, but for the channel's lattice and spin–orbit shift and the glass's ε∞, which are VASP's.", "check_against_measurements": {"summary": "This method failed its check, against internal photoemission from one group on 12 channels and photoemission from seven groups on silicon. Between channels, a change in the insulator's conduction edge over the channel's valence edge was 0.68 eV off (root mean square), where 0.5 was allowed and predicting no change gives 0.70. A change of insulator was 0.69 eV off for electrons, against 0.64, and 0.87 for holes, against 0.92. Without silica, both were about twice as far off as predicting no change. Against internal photoemission, the conduction edges of insulators other than silica lay 0.5 eV too low on silicon, on average, and 0.5 eV too high on germanium. Barriers for holes were 0.7 eV too high on average, and Al₂O₃'s and HfO₂'s on silicon 0.9 to 2.3 eV too high. Nine of the alloy channels weren't compared, SiGe among them. The channel's gap, which the barrier for electrons subtracts, is unchecked, as are the density, the permittivity and the bonds.", "properties": {}}, "caveats": ["The potential feels no long-range field, and it sets where the ions near the interface end up, and so the interface's dipole. Melting eight pairs again in r²SCAN moved their mean barriers by up to 0.7 eV, and the standard errors leave that out.", "A stack has a gap if r²SCAN gives it over 0.3 eV at its one k-point. The others are averaged in, and the mean is unsound if they are the majority.", "By our own rule, a cell is partly crystallised if its cations' strongest Bragg peak is over half a perfect crystal's. Glassy ones have 0.15 to 0.4 of it, and some lie between.", "The hybrid's gaps of these glasses can miss those of real films by about 2 eV either way. Silica's is 9.9 eV against a measured 8.9 (Afanas'ev and Stesmans, 2000)."], "why_null": "On silicon, melts by this potential put the conduction edges of Al₂O₃, AlN and ZrO₂ 0.9 to 1.7 eV below those from internal photoemission, so such melts' barriers are left null where the cations are mostly Al or mostly Zr.", "against_photoemission": "This very pair wasn't compared. In the check's Al₂O₃ on Si, the insulator's conduction edge over the channel's valence edge is 1.37 eV below the median of 4 series of measurements (whose values span 0.6 eV), and the barrier for holes is 1.87 eV above the median of 6 series of measurements (whose values span 1.0 eV). Nitrogen moves the valence edge, and this design may miss by another amount.", "this_stack": {"electron_barrier_ev": null, "hole_barrier_ev": null, "r2scan_gap_at_one_k_point_ev": 0.709}, "mean_of_all_stacks": {"electron_barrier_ev": null, "hole_barrier_ev": null, "percent_with_a_gap": 70.0}, "partly_crystallised": false, "strongest_bragg_peak_of_the_cations": 0.245, "mean_atom_of_the_channel_faces": {"bonds_to_insulator_anions": 2.0, "bonds_to_insulator_cations": 0.125, "bonds_along_the_face": 0.0, "share_with_under_four_bonds": 0.0}, "largest_force_left_ev_angstrom": 0.105, "quench_ps": 13.8, "structure_from_learned_potential": {"lattice_angstrom": [[10.88, 0.0, 0.0], [0.0, 10.88, 0.0], [0.0, 0.0, 30.487]], "sites_fractional": [["Si", 0.9866, 0.9795, 0.4499], ["Si", 0.2869, 0.2715, 0.4434], ["Si", 0.0069, 0.5092, 0.4506], ["Si", 0.207, 0.7148, 0.4522], ["Si", 0.5169, 0.0182, 0.4411], ["Si", 0.7303, 0.2403, 0.4481], ["Si", 0.4761, 0.4956, 0.446], ["Si", 0.7697, 0.7702, 0.4521], ["Si", 0.1248, 0.3736, 0.4044], ["Si", 0.3791, 0.1273, 0.3972], ["Si", 0.1205, 0.8679, 0.4039], ["Si", 0.3596, 0.6274, 0.4024], ["Si", 0.6218, 0.3817, 0.4032], ["Si", 0.877, 0.1258, 0.4052], ["Si", 0.6296, 0.8702, 0.4023], ["Si", 0.8696, 0.6223, 0.4056], ["Si", 0.9995, 0.2498, 0.359], ["Si", 0.2465, 0.9955, 0.3581], ["Si", 0.996, 0.7465, 0.3583], ["Si", 0.2455, 0.4979, 0.357], ["Si", 0.5049, 0.2545, 0.3556], ["Si", 0.7523, 0.0011, 0.3581], ["Si", 0.4959, 0.749, 0.3587], ["Si", 0.7496, 0.501, 0.3583], ["Si", 0.125, 0.125, 0.3122], ["Si", 0.375, 0.375, 0.3122], ["Si", 0.125, 0.625, 0.3122], ["Si", 0.375, 0.875, 0.3122], ["Si", 0.625, 0.125, 0.3122], ["Si", 0.875, 0.375, 0.3122], ["Si", 0.625, 0.625, 0.3122], ["Si", 0.875, 0.875, 0.3122], ["Si", 0.0, 0.0, 0.2676], ["Si", 0.25, 0.25, 0.2676], ["Si", 0.0, 0.5, 0.2676], ["Si", 0.25, 0.75, 0.2676], ["Si", 0.5, 0.0, 0.2676], ["Si", 0.75, 0.25, 0.2676], ["Si", 0.5, 0.5, 0.2676], ["Si", 0.75, 0.75, 0.2676], ["Si", 0.125, 0.375, 0.223], ["Si", 0.375, 0.125, 0.223], ["Si", 0.125, 0.875, 0.223], ["Si", 0.375, 0.625, 0.223], ["Si", 0.625, 0.375, 0.223], ["Si", 0.875, 0.125, 0.223], ["Si", 0.625, 0.875, 0.223], ["Si", 0.875, 0.625, 0.223], ["Si", 0.0, 0.25, 0.1784], ["Si", 0.25, 0.0, 0.1784], ["Si", 0.0, 0.75, 0.1784], ["Si", 0.25, 0.5, 0.1784], ["Si", 0.5, 0.25, 0.1784], ["Si", 0.75, 0.0, 0.1784], ["Si", 0.5, 0.75, 0.1784], ["Si", 0.75, 0.5, 0.1784], ["Si", 0.125, 0.125, 0.1338], ["Si", 0.375, 0.375, 0.1338], ["Si", 0.125, 0.625, 0.1338], ["Si", 0.375, 0.875, 0.1338], ["Si", 0.625, 0.125, 0.1338], ["Si", 0.875, 0.375, 0.1338], ["Si", 0.625, 0.625, 0.1338], ["Si", 0.875, 0.875, 0.1338], ["Si", 0.9973, 0.0041, 0.0899], ["Si", 0.2553, 0.2527, 0.0849], ["Si", 0.0042, 0.5012, 0.0904], ["Si", 0.2468, 0.7546, 0.0899], ["Si", 0.5031, 0.0003, 0.0846], ["Si", 0.7437, 0.2532, 0.0877], ["Si", 0.4957, 0.5065, 0.0902], ["Si", 0.7526, 0.7446, 0.0875], ["Si", 0.1183, 0.3819, 0.0426], ["Si", 0.3987, 0.1408, 0.0348], ["Si", 0.1384, 0.8942, 0.0461], ["Si", 0.3637, 0.6248, 0.0466], ["Si", 0.6323, 0.4004, 0.0448], ["Si", 0.8657, 0.1216, 0.0448], ["Si", 0.6211, 0.8591, 0.0408], ["Si", 0.9008, 0.6343, 0.0442], ["Si", 0.0087, 0.2321, 0.0019], ["Si", 0.2334, 0.0447, 0.9977], ["Si", 0.0081, 0.7878, 0.9994], ["Si", 0.2538, 0.4958, 0.9971], ["Si", 0.4932, 0.3242, 0.9917], ["Si", 0.7722, 0.963, 0.0014], ["Si", 0.4638, 0.7538, 0.9973], ["Si", 0.7896, 0.4965, 0.0027], ["Al", 0.9321, 0.9201, 0.8403], ["Al", 0.5025, 0.391, 0.6776], ["Al", 0.4539, 0.3701, 0.8869], ["O", 0.723, 0.8189, 0.7152], ["Al", 0.2805, 0.9436, 0.6074], ["Al", 0.1615, 0.3376, 0.8592], ["N", 0.0032, 0.8205, 0.7375], ["O", 0.1244, 0.399, 0.7219], ["O", 0.2051, 0.4701, 0.5466], ["O", 0.1538, 0.4259, 0.6309], ["O", 0.3153, 0.0966, 0.6267], ["Al", 0.2773, 0.1237, 0.891], ["Al", 0.8422, 0.0578, 0.5821], ["N", 0.1486, 0.5271, 0.857], ["Al", 0.6058, 0.5513, 0.9348], ["Al", 0.3, 0.5375, 0.8302], ["O", 0.9221, 0.4095, 0.6681], ["O", 0.6152, 0.1277, 0.4612], ["O", 0.6117, 0.5915, 0.7879], ["N", 0.9943, 0.2166, 0.9463], ["Al", 0.2053, 0.1313, 0.6693], ["O", 0.131, 0.1657, 0.869], ["N", 0.2784, 0.7642, 0.8897], ["Al", 0.3427, 0.2896, 0.7555], ["O", 0.7607, 0.4077, 0.7405], ["Al", 0.2362, 0.855, 0.9391], ["O", 0.1486, 0.845, 0.6167], ["O", 0.5557, 0.1703, 0.5684], ["N", 0.2116, 0.0269, 0.9379], ["N", 0.7193, 0.7446, 0.506], ["N", 0.7552, 0.5708, 0.9563], ["O", 0.7284, 0.3697, 0.5858], ["Al", 0.2536, 0.3174, 0.5356], ["Al", 0.4775, 0.7236, 0.6066], ["O", 0.1378, 0.999, 0.6873], ["Al", 0.6636, 0.2323, 0.6101], ["Al", 0.57, 0.8305, 0.6951], ["Al", 0.8599, 0.3031, 0.9334], ["N", 0.9235, 0.9944, 0.8914], ["Al", 0.3213, 0.0533, 0.7935], ["O", 0.0886, 0.5963, 0.7711], ["O", 0.2774, 0.9757, 0.5503], ["O", 0.2865, 0.247, 0.6978], ["Al", 0.0414, 0.2719, 0.5983], ["O", 0.5219, 0.7985, 0.8435], ["Al", 0.9981, 0.7965, 0.6001], ["Al", 0.8098, 0.8806, 0.5222], ["Al", 0.3592, 0.6301, 0.9157], ["O", 0.477, 0.7868, 0.5516], ["Al", 0.0664, 0.5485, 0.5322], ["N", 0.7626, 0.1124, 0.6309], ["O", 0.3619, 0.8459, 0.9757], ["N", 0.0362, 0.3269, 0.8153], ["Al", 0.6358, 0.9139, 0.8244], ["Al", 0.8577, 0.3393, 0.5414], ["O", 0.5585, 0.9539, 0.7781], ["O", 0.9652, 0.651, 0.8915], ["O", 0.0198, 0.6454, 0.5782], ["O", 0.2102, 0.1634, 0.7775], ["Al", 0.4803, 0.5694, 0.7532], ["Al", 0.7304, 0.061, 0.6844], ["Al", 0.6733, 0.2068, 0.8562], ["Al", 0.292, 0.4767, 0.5992], ["N", 0.277, 0.885, 0.7874], ["Al", 0.7899, 0.2582, 0.7584], ["O", 0.4306, 0.152, 0.7656], ["Al", 0.3561, 0.8541, 0.8467], ["Al", 0.0119, 0.628, 0.831], ["O", 0.6142, 0.7526, 0.6463], ["O", 0.0334, 0.7943, 0.8272], ["O", 0.3242, 0.6366, 0.6084], ["O", 0.5357, 0.3936, 0.9393], ["Al", 0.6456, 0.1431, 0.5198], ["N", 0.8754, 0.8819, 0.4672], ["O", 0.6867, 0.1615, 0.7314], ["O", 0.9122, 0.8236, 0.6505], ["Al", 0.5532, 0.0739, 0.7426], ["O", 0.0961, 0.7699, 0.9537], ["Al", 0.8888, 0.3899, 0.8344], ["O", 0.4678, 0.9736, 0.4885], ["Al", 0.5811, 0.6723, 0.5259], ["O", 0.641, 0.4669, 0.6627], ["O", 0.5401, 0.2841, 0.8519], ["Al", 0.2432, 0.3999, 0.6804], ["Al", 0.2358, 0.727, 0.6471], ["Al", 0.0774, 0.6759, 0.7201], ["O", 0.3726, 0.4521, 0.6516], ["N", 0.4448, 0.4167, 0.7332], ["N", 0.2584, 0.2077, 0.4921], ["O", 0.2715, 0.3936, 0.799], ["O", 0.365, 0.3351, 0.5778], ["N", 0.1018, 0.6161, 0.476], ["Al", 0.9965, 0.5258, 0.6256], ["N", 0.4311, 0.5368, 0.8693], ["Al", 0.5579, 0.6325, 0.8428], ["Al", 0.1209, 0.6356, 0.9107], ["O", 0.5796, 0.6009, 0.5804], ["Al", 0.1022, 0.8785, 0.7832], ["Al", 0.8268, 0.5725, 0.9007], ["O", 0.8684, 0.4135, 0.8912], ["Al", 0.0464, 0.0897, 0.9137], ["O", 0.9709, 0.4151, 0.5805], ["O", 0.8517, 0.3656, 0.9865], ["O", 0.7357, 0.0195, 0.539], ["Al", 0.7729, 0.0437, 0.908], ["Al", 0.1772, 0.0913, 0.5223], ["O", 0.8641, 0.0026, 0.7113], ["Al", 0.377, 0.8762, 0.5184], ["O", 0.1573, 0.207, 0.5659], ["O", 0.5229, 0.5655, 0.4896], ["N", 0.2339, 0.559, 0.9469], ["O", 0.3098, 0.2893, 0.8886], ["O", 0.492, 0.6607, 0.9511], ["O", 0.7822, 0.2656, 0.8163], ["O", 0.6699, 0.5978, 0.8814], ["O", 0.1277, 0.1403, 0.011], ["O", 0.5713, 0.9952, 0.6916], ["O", 0.2807, 0.7795, 0.4917], ["Al", 0.7806, 0.7267, 0.6682], ["Al", 0.8403, 0.8749, 0.7495], ["O", 0.9127, 0.9058, 0.5692], ["O", 0.0669, 0.2127, 0.6537], ["Al", 0.4262, 0.2049, 0.6033], ["O", 0.7059, 0.0004, 0.9561], ["O", 0.38, 0.385, 0.4603], ["O", 0.3586, 0.6333, 0.7874], ["O", 0.3768, 0.8382, 0.6362], ["O", 0.75, 0.2081, 0.9073], ["O", 0.9459, 0.2227, 0.7427], ["O", 0.2352, 0.7262, 0.7074], ["O", 0.9559, 0.4495, 0.5004], ["O", 0.0563, 0.0283, 0.4943], ["O", 0.4761, 0.7259, 0.7252], ["O", 0.5308, 0.2558, 0.6453], ["O", 0.8188, 0.5914, 0.6323], ["O", 0.016, 0.0144, 0.7995], ["O", 0.7947, 0.8808, 0.8065], ["O", 0.0761, 0.6331, 0.6632], ["Al", 0.3334, 0.7623, 0.7511], ["Al", 0.1167, 0.4382, 0.7793], ["Al", 0.7676, 0.5549, 0.7703], ["N", 0.7494, 0.2701, 0.5024], ["Al", 0.0071, 0.3028, 0.6974], ["Al", 0.6877, 0.5137, 0.608], ["O", 0.8903, 0.8753, 0.9874], ["O", 0.8134, 0.6174, 0.7164], ["O", 0.3522, 0.0256, 0.8517], ["O", 0.9196, 0.1957, 0.5684], ["Al", 0.789, 0.479, 0.6878], ["N", 0.8679, 0.5481, 0.8159], ["Al", 0.0519, 0.1725, 0.7907], ["O", 0.6687, 0.0385, 0.8598], ["O", 0.3576, 0.3844, 0.9925], ["Al", 0.9969, 0.925, 0.6892]]}, "structure_after_r2scan": {"lattice_angstrom": [[10.88, 0.0, 0.0], [0.0, 10.88, 0.0], [0.0, 0.0, 30.487]], "sites_fractional": [["Si", 0.9839, 0.9747, 0.4497], ["Si", 0.2847, 0.2683, 0.4429], ["Si", 0.0227, 0.5217, 0.4479], ["Si", 0.2224, 0.7258, 0.4475], ["Si", 0.5192, 0.017, 0.4406], ["Si", 0.7321, 0.2376, 0.4505], ["Si", 0.4749, 0.4901, 0.4448], ["Si", 0.7686, 0.7646, 0.4506], ["Si", 0.1282, 0.3749, 0.4037], ["Si", 0.3773, 0.1239, 0.3976], ["Si", 0.1198, 0.8701, 0.4028], ["Si", 0.3643, 0.6243, 0.4006], ["Si", 0.6263, 0.38, 0.4046], ["Si", 0.8792, 0.127, 0.4068], ["Si", 0.6278, 0.8657, 0.4025], ["Si", 0.8745, 0.6229, 0.4046], ["Si", 0.9999, 0.2501, 0.3588], ["Si", 0.2457, 0.9953, 0.3572], ["Si", 0.9968, 0.7478, 0.3572], ["Si", 0.2469, 0.4973, 0.3558], ["Si", 0.5061, 0.2535, 0.3564], ["Si", 0.752, 0.0018, 0.3588], ["Si", 0.4963, 0.7479, 0.3575], ["Si", 0.7508, 0.5005, 0.3581], ["Si", 0.125, 0.125, 0.3122], ["Si", 0.375, 0.375, 0.3122], ["Si", 0.125, 0.625, 0.3122], ["Si", 0.375, 0.875, 0.3122], ["Si", 0.625, 0.125, 0.3122], ["Si", 0.875, 0.375, 0.3122], ["Si", 0.625, 0.625, 0.3122], ["Si", 0.875, 0.875, 0.3122], ["Si", 0.0, 0.0, 0.2676], ["Si", 0.25, 0.25, 0.2676], ["Si", 0.0, 0.5, 0.2676], ["Si", 0.25, 0.75, 0.2676], ["Si", 0.5, 0.0, 0.2676], ["Si", 0.75, 0.25, 0.2676], ["Si", 0.5, 0.5, 0.2676], ["Si", 0.75, 0.75, 0.2676], ["Si", 0.125, 0.375, 0.223], ["Si", 0.375, 0.125, 0.223], ["Si", 0.125, 0.875, 0.223], ["Si", 0.375, 0.625, 0.223], ["Si", 0.625, 0.375, 0.223], ["Si", 0.875, 0.125, 0.223], ["Si", 0.625, 0.875, 0.223], ["Si", 0.875, 0.625, 0.223], ["Si", 0.0, 0.25, 0.1784], ["Si", 0.25, 0.0, 0.1784], ["Si", 0.0, 0.75, 0.1784], ["Si", 0.25, 0.5, 0.1784], ["Si", 0.5, 0.25, 0.1784], ["Si", 0.75, 0.0, 0.1784], ["Si", 0.5, 0.75, 0.1784], ["Si", 0.75, 0.5, 0.1784], ["Si", 0.125, 0.125, 0.1338], ["Si", 0.375, 0.375, 0.1338], ["Si", 0.125, 0.625, 0.1338], ["Si", 0.375, 0.875, 0.1338], ["Si", 0.625, 0.125, 0.1338], ["Si", 0.875, 0.375, 0.1338], ["Si", 0.625, 0.625, 0.1338], ["Si", 0.875, 0.875, 0.1338], ["Si", 0.9972, 0.0028, 0.0897], ["Si", 0.2536, 0.252, 0.0852], ["Si", 0.004, 0.5002, 0.0909], ["Si", 0.2476, 0.753, 0.0899], ["Si", 0.5029, 0.9974, 0.0848], ["Si", 0.7451, 0.2504, 0.088], ["Si", 0.4961, 0.5046, 0.0904], ["Si", 0.7519, 0.743, 0.0877], ["Si", 0.1129, 0.3771, 0.0428], ["Si", 0.3939, 0.1334, 0.0353], ["Si", 0.1352, 0.8883, 0.0458], ["Si", 0.3599, 0.6177, 0.0468], ["Si", 0.6299, 0.3944, 0.045], ["Si", 0.8636, 0.1176, 0.0442], ["Si", 0.6167, 0.8527, 0.041], ["Si", 0.8967, 0.6287, 0.0444], ["Si", 0.0046, 0.2284, 0.0012], ["Si", 0.2278, 0.0386, 0.9981], ["Si", 0.0021, 0.7819, 0.0006], ["Si", 0.2485, 0.4891, 0.9982], ["Si", 0.4854, 0.3166, 0.9947], ["Si", 0.7676, 0.9571, 0.0027], ["Si", 0.4598, 0.7437, 0.9978], ["Si", 0.7865, 0.4887, 0.0035], ["Al", 0.9235, 0.9015, 0.8416], ["Al", 0.4858, 0.3762, 0.6783], ["Al", 0.4424, 0.3568, 0.889], ["O", 0.7131, 0.7989, 0.716], ["Al", 0.2734, 0.9294, 0.6068], ["Al", 0.144, 0.323, 0.8628], ["N", 0.9923, 0.7996, 0.7379], ["O", 0.1036, 0.3807, 0.7214], ["O", 0.2001, 0.465, 0.5468], ["O", 0.1359, 0.4054, 0.6275], ["O", 0.3015, 0.0811, 0.6282], ["Al", 0.2685, 0.1105, 0.8911], ["Al", 0.8295, 0.0382, 0.5842], ["N", 0.1394, 0.5099, 0.857], ["Al", 0.6003, 0.538, 0.9361], ["Al", 0.2901, 0.517, 0.8295], ["O", 0.9041, 0.386, 0.6676], ["O", 0.6211, 0.1243, 0.4565], ["O", 0.6044, 0.5766, 0.7888], ["N", 0.9905, 0.2103, 0.9449], ["Al", 0.1943, 0.1133, 0.6716], ["O", 0.1218, 0.1482, 0.8686], ["N", 0.2667, 0.7507, 0.8907], ["Al", 0.3373, 0.2766, 0.755], ["O", 0.748, 0.3898, 0.7406], ["Al", 0.2287, 0.8436, 0.9406], ["O", 0.1425, 0.8289, 0.6158], ["O", 0.5391, 0.1497, 0.5697], ["N", 0.2049, 0.0155, 0.9383], ["N", 0.7145, 0.7367, 0.5042], ["N", 0.75, 0.5611, 0.9567], ["O", 0.7094, 0.3467, 0.5903], ["Al", 0.2443, 0.311, 0.5351], ["Al", 0.472, 0.7115, 0.6058], ["O", 0.1251, 0.9804, 0.6881], ["Al", 0.6441, 0.2075, 0.612], ["Al", 0.5607, 0.8111, 0.6956], ["Al", 0.8519, 0.2928, 0.9336], ["N", 0.9162, 0.9808, 0.8918], ["Al", 0.309, 0.0365, 0.7936], ["O", 0.0846, 0.5785, 0.7708], ["O", 0.2787, 0.9699, 0.5505], ["O", 0.2735, 0.2331, 0.6992], ["Al", 0.0343, 0.2616, 0.5993], ["O", 0.5114, 0.782, 0.8447], ["Al", 0.9906, 0.7811, 0.6], ["Al", 0.805, 0.8707, 0.5215], ["Al", 0.3515, 0.6179, 0.9165], ["O", 0.4751, 0.7805, 0.5517], ["Al", 0.0738, 0.5557, 0.5275], ["N", 0.7451, 0.0893, 0.6324], ["O", 0.358, 0.8336, 0.9752], ["N", 0.025, 0.3096, 0.8169], ["Al", 0.6255, 0.8978, 0.8261], ["Al", 0.8335, 0.3095, 0.5498], ["O", 0.5466, 0.9394, 0.7806], ["O", 0.9581, 0.636, 0.8915], ["O", 0.0141, 0.6316, 0.5775], ["O", 0.1961, 0.1424, 0.7776], ["Al", 0.4745, 0.5515, 0.7536], ["Al", 0.7186, 0.0393, 0.6862], ["Al", 0.6617, 0.1915, 0.8576], ["Al", 0.2814, 0.4642, 0.5999], ["N", 0.2669, 0.8667, 0.7879], ["Al", 0.776, 0.2413, 0.7594], ["O", 0.417, 0.1342, 0.7651], ["Al", 0.3449, 0.8386, 0.8472], ["Al", 0.0053, 0.6102, 0.8311], ["O", 0.6061, 0.7364, 0.6465], ["O", 0.025, 0.7763, 0.8274], ["O", 0.3203, 0.6218, 0.6092], ["O", 0.5289, 0.3812, 0.9404], ["Al", 0.6221, 0.1159, 0.5181], ["N", 0.8716, 0.8774, 0.4669], ["O", 0.6757, 0.1417, 0.7327], ["O", 0.9041, 0.8043, 0.6508], ["Al", 0.5417, 0.0563, 0.7439], ["O", 0.0868, 0.7603, 0.9542], ["Al", 0.8769, 0.3747, 0.8346], ["O", 0.4909, 0.9934, 0.4951], ["Al", 0.5777, 0.6638, 0.5248], ["O", 0.6232, 0.4562, 0.663], ["O", 0.5271, 0.2668, 0.8546], ["Al", 0.2154, 0.3766, 0.6783], ["Al", 0.2307, 0.7129, 0.647], ["Al", 0.0687, 0.6562, 0.7194], ["O", 0.3494, 0.436, 0.655], ["N", 0.4469, 0.3968, 0.7354], ["N", 0.2537, 0.2025, 0.4915], ["O", 0.2612, 0.3774, 0.7964], ["O", 0.3538, 0.3239, 0.579], ["N", 0.1202, 0.6289, 0.4739], ["Al", 0.9813, 0.5101, 0.6229], ["N", 0.4205, 0.5219, 0.8695], ["Al", 0.5488, 0.6164, 0.8434], ["Al", 0.1139, 0.6273, 0.9113], ["O", 0.573, 0.5895, 0.5793], ["Al", 0.0918, 0.8601, 0.783], ["Al", 0.8188, 0.5608, 0.9018], ["O", 0.8586, 0.4023, 0.8911], ["Al", 0.0385, 0.0763, 0.9147], ["O", 0.9494, 0.3958, 0.5803], ["O", 0.8484, 0.3576, 0.9864], ["O", 0.7264, 0.0053, 0.54], ["Al", 0.7667, 0.0313, 0.9088], ["Al", 0.1739, 0.0847, 0.5215], ["O", 0.8526, 0.9817, 0.7129], ["Al", 0.3899, 0.8838, 0.5184], ["O", 0.1483, 0.1987, 0.5652], ["O", 0.5159, 0.559, 0.4893], ["N", 0.225, 0.5488, 0.9474], ["O", 0.2968, 0.2771, 0.8895], ["O", 0.4863, 0.6478, 0.9513], ["O", 0.7676, 0.2522, 0.8171], ["O", 0.662, 0.5834, 0.8817], ["O", 0.1265, 0.1401, 0.0092], ["O", 0.5595, 0.9745, 0.6938], ["O", 0.3082, 0.8036, 0.4813], ["Al", 0.7714, 0.708, 0.6682], ["Al", 0.8301, 0.8537, 0.7508], ["O", 0.9044, 0.8907, 0.5702], ["O", 0.0596, 0.1982, 0.6552], ["Al", 0.4099, 0.1894, 0.6032], ["O", 0.6995, 0.9915, 0.9571], ["O", 0.3792, 0.3796, 0.4596], ["O", 0.351, 0.6145, 0.7875], ["O", 0.3698, 0.825, 0.6359], ["O", 0.7438, 0.1956, 0.9074], ["O", 0.9314, 0.2038, 0.7447], ["O", 0.2255, 0.7117, 0.7069], ["O", 0.9712, 0.4629, 0.4955], ["O", 0.0541, 0.0176, 0.4948], ["O", 0.4668, 0.7074, 0.7255], ["O", 0.5125, 0.2403, 0.6462], ["O", 0.8075, 0.5727, 0.6317], ["O", 0.0041, 0.9948, 0.8], ["O", 0.784, 0.8614, 0.808], ["O", 0.0672, 0.6113, 0.6627], ["Al", 0.3236, 0.743, 0.7514], ["Al", 0.1048, 0.4187, 0.7792], ["Al", 0.7584, 0.5373, 0.7697], ["N", 0.7368, 0.2531, 0.5063], ["Al", 0.9873, 0.2814, 0.6983], ["Al", 0.6732, 0.4968, 0.6082], ["O", 0.8864, 0.8708, 0.9875], ["O", 0.8019, 0.5975, 0.7155], ["O", 0.3417, 0.0102, 0.8518], ["O", 0.9107, 0.1744, 0.5735], ["Al", 0.7736, 0.459, 0.6872], ["N", 0.8626, 0.531, 0.8142], ["Al", 0.0414, 0.1538, 0.7932], ["O", 0.6602, 0.0234, 0.861], ["O", 0.3504, 0.377, 0.9914], ["Al", 0.985, 0.9058, 0.6903]]}, "definitions": "The barrier for holes is the channel's valence edge less the insulator's, and that for electrons is the insulator's conduction edge less the channel's. By our own rule, the glass's valence edge passes over one filled level for every 20 anions, which in oxides usually puts it 0.2 to 0.7 eV under the highest, and with nitrogen can put it further. Its conduction edge passes over up to as many empty levels that are spread over fewer than ten atoms.", "run_times": ["r²SCAN and HSE06 on the channel's crystal in our DFT code (8 atoms): 26 s on 16 vCPUs (Intel Xeon).", "melt, quench and vibrations of the glass with PET-MAD, 6 runs (130 atoms): 1,934 to 3,005 s each on 4 vCPUs (AMD EPYC).", "r²SCAN relaxation of the glass in our DFT code, 6 runs (130 atoms): 76 to 394 s each on 16 vCPUs (AMD EPYC, Intel Xeon).", "levels of the glass in our DFT code, once with HSE06 and twice with dielectric-dependent PBE0, 6 runs (130 atoms): 138 to 437 s each on 16 vCPUs (AMD EPYC, Intel Xeon).", "melt and quench of the insulator on the channel with PET-MAD, 10 runs (242 atoms): 604 to 11,287 s each on 16 vCPUs (AMD EPYC, Intel Xeon).", "r²SCAN relaxation of the stack in our DFT code, 10 runs (242 atoms): 94 to 238 s each on 16 vCPUs (AMD EPYC, Intel Xeon)."]}